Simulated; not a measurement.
{"formula": "U2Pu3NbN6", "space_group": "C2/m", "property": "magnetic ground state among collinear orders", "method": {"name": "r²SCAN", "program": "dft", "known_error": "On compounds of Ce, Yb and the actinides in our tests, it told rightly whether a magnet has a net moment or is an antiferromagnet in 29 of 41, and gave moments to 30 of 43 that have no magnetic order."}, "notes": ["The moments are spins alone, and a site's is that within a sphere whose radius is about 0.4 of its atom's shortest bond.", "A label such as Pu1 counts that element's sites, in the structure's order.", "The values with spin–orbit coupling rest on a further run, with no atom moved and the spins started along c. All the others leave it out. A small change in an actinide's spin doesn't show that the coupling matters little.", "A partly filled 5f shell has several states in r²SCAN, and a calculation can end in one that is up to 0.1 eV per atom above the lowest, with another gap and another ranking of the magnetic orders. In our tests, r²SCAN's volumes for metals with moments on uranium, plutonium or americium ran from 6% too small to 15% too large. In our tests against measurement, r²SCAN bound U₂N₃ too strongly, by 0.12 to 0.15 eV per atom, though it had UN's formation energy right.", "The moments on uranium and plutonium are the spins alone, without the orbital moment, which opposes the spin and is usually as large or larger. The real moments on uranium and plutonium, and their order, may be quite different, and in many such metals they vanish. With five 5f electrons plutonium's real moment is about 1 μB at most, and with six it is zero, so a larger spin here doesn't mean a larger real moment.", "r²SCAN can give a metal moments that are too large, or that the real one lacks, and can choose the wrong order."], "caution": "Some of these results are doubtful; see the notes after them.", "structure": {"cell": {"a": 5.857, "b": 10.147, "c": 6.034, "beta": 108.82}, "sites": [["U", "4g", 0, 0.1666, 0], ["Pu", "2c", 0, 0, 0.5], ["Pu", "4h", 0, 0.3356, 0.5], ["Nb", "2b", 0, 0.5, 0], ["N", "4i", 0.2475, 0, 0.2175], ["N", "8j", 0.2343, 0.3374, 0.2161]], "relaxed_in": "r²SCAN", "starting_structure": "a calculated one from the Alexandria database"}, "values": {"magnetic_order": "ferrimagnetic", "kind_of_order_is_decided_in_this_method": true, "net_moment_μB_per_formula_unit": 12.97, "magnetisation_T": 0.89, "site_moments_μB": {"U": -0.88, "Pu1": 4.44, "Pu2": 4.42, "Nb": -0.38, "N1": -0.04, "N2": -0.04}, "spin_polarisation_at_fermi_level_percent": -74, "with_spin_orbit": {"sizes_of_spin_moments_μB": {"U": 0.63, "Pu": 4.19, "Nb": 0.34}, "net_spin_moment_μB_per_formula_unit": 12.8}, "without_it_on_the_same_k_points": {"sizes_of_spin_moments_μB": {"U": 0.88, "Pu": 4.42, "Nb": 0.38}, "net_spin_moment_μB_per_formula_unit": 12.97}, "list_of_orders": [{"order": "the ground state's order (spins opposed in none of the Pu2–Pu2 pairs at 3.34 Å, none of the Pu1–Pu2 pairs at 3.37 Å, none at 3.40 Å, all of the Nb–Pu2 pairs at 3.45 Å, all of the Nb–Pu1 pairs at 4.84 Å, all of the Nb–Pu2 pairs at 4.85 Å and none of the Pu1–Pu2 pairs at 6.03 Å)", "energy_meV_per_magnetic_atom": 0}, {"order": "spins opposed in none of the Pu2–Pu2 pairs at 3.34 Å, none of the Pu1–Pu2 pairs at 3.37 Å, all at 3.40 Å, all of the Nb–Pu2 pairs at 3.45 Å, all of the Nb–Pu1 pairs at 4.84 Å, none of the Nb–Pu2 pairs at 4.85 Å and none of the Pu1–Pu2 pairs at 6.03 Å (0.2 μB on Nb)", "energy_meV_per_magnetic_atom": 72}, {"order": "spins opposed in none of the Pu2–Pu2 pairs at 3.34 Å, none of the Pu1–Pu2 pairs at 3.37 Å, all at 3.40 Å, all of the Nb–Pu2 pairs at 3.45 Å, all of the Nb–Pu1 pairs at 4.84 Å, none of the Nb–Pu2 pairs at 4.85 Å and none of the Pu1–Pu2 pairs at 6.03 Å (0.3 μB on Nb)", "energy_meV_per_magnetic_atom": 72}]}, "ground_state": {"method": "r²SCAN", "program": "dft", "energy_above_hull_meV_per_atom": 0}, "notes_on_the_results": {"notes": ["By their coarse meshes of k-points, the list's energies can be several meV off.", "The polarisation is averaged over about 0.1 eV, and is negative since it favours the minority spin.", "Spins are parallel out to 3.40 Å, and opposed in all of the Pu1–U pairs at 3.46 Å and in all of the Pu2–U pairs at 3.47 Å. The pairs that N bridges at over 140° are Pu–N–U at 4.83 Å (172°), all opposed; and Nb–N–Pu at 4.84 Å (174°) and 4.85 Å (174°), all opposed.", "This is the lowest state found from 18 collinear starts. The list's distances and energies, per U or Pu atom, are from rougher runs with fewer k-points, on the structure relaxed from parallel spins. Some spins of a parallel start turned over by themselves, so there is no relaxed parallel state to compare with. The list leaves out further states, from +103 up.", "The majority spin has a gap of 0.28 eV, with the Fermi level within 0.05 eV of its lower edge. DFT can miss strong correlation in the 5f bands of uranium and plutonium, so the real states at the Fermi level may be quite different.", "Spin–orbit coupling takes the ground state's density of states at the Fermi level from 0.29 to 0.43 per eV per atom."]}}